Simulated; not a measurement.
{"formula": "Zn3P2", "space_group": "P4_2/nmc", "property": "lattice thermal conductivity", "of": {"temperature_K": 600}, "method": {"name": "the phonons' Boltzmann equation with three-phonon, four-phonon and isotope scattering, and wave-like tunnelling between branches, on forces from r²SCAN", "program": "Our DFT code, phono3py 4.13 and FourPhonon 1.3, with our own scripts for the force constants", "known_error": "In our tests near 300 K, some in PBEsol, crystals that were too anharmonic for this method or had imaginary modes came out at 0.3 to 4 times the measured value."}, "notes": ["An element's sites are numbered in the order in which the structure lists them.", "Wavevectors q are in the reciprocal axes of the conventional cell."], "caution": "Some of these results are doubtful; see the notes after them.", "values": {"conductivity_W_per_m_K": null}, "structure": {"origin_choice": 2, "cell": {"a": 8.03, "c": 11.336}, "sites": [["Zn", "8g", 0.25, 0.0332, 0.1352], ["Zn", "8g", 0.25, 0.5028, 0.3973], ["Zn", "8g", 0.25, 0.5335, 0.8568], ["P", "4c", 0.75, 0.25, 0.003], ["P", "4d", 0.25, 0.25, 0.4958], ["P", "8f", 0.0038, 0.9962, 0.25]], "relaxed_in": "r²SCAN", "starting_structure": "a measured one from the Crystallography Open Database"}, "ground_state": {"method": "r²SCAN", "program": "our DFT code", "energy_above_hull_meV_per_atom": 0, "magnetic_order": "none"}, "notes_on_the_results": {"notes": ["The conductivity isn't settled, since in displacements as large as thermal motion's at 600 K the cubic forces are 33.3% of the harmonic ones, and we trust force constants of the lattice at rest only up to 30%. The fitted force constants give no imaginary phonon.", "Its phonons' widths are on average 25.2% of their frequencies, counting none as over 100%, where we trust this perturbation theory only up to 8%. Without four-phonon scattering, whose calculated rates are unsure once they are so high, the mean width would be 12.6%. The solution itself came to 0.54 W/(m K), as a mean over directions. That and the figures below may be far off, and count as no values. In our tests, crystals that were too anharmonic mostly came out at 0.4 to 0.9 times their measured conductivities, but CuI at 4 times. The force constants were fitted to the forces in 36 randomly displaced supercells, with Born charges found by perturbation theory in our DFT code with r²SCAN.", "By direction, the solution came to 0.58 W/(m K) in the plane of a and b, and 0.47 along c.", "The heat capacity is 2.22 MJ/(m³ K). In displacements as large as classical thermal motion's, the cubic forces are 33% of the harmonic ones. The strongest bonds set that figure, which says little of a loosely held atom. Over all the modes, most of which carry little heat, the phonons' widths are on average 25.2% of their frequencies, and would be 12.6% without four-phonon scattering. Four-phonon collisions make 38% of the scattering of those that carry the heat.", "Half of the heat is carried by phonons below 104 cm⁻¹, and nine tenths below 284, in a spectrum that reaches 370. Half is carried by free paths of over 0.36 nm, in modes that hold 5.7% of the heat capacity. Half is carried by phonons that are faster than 1.4 km/s, and half by those that live longer than 0.28 ps. These medians follow whichever modes still carry the heat, so more scattering can raise them.", "By frequency, in steps of 50 cm⁻¹ from zero, the shares of the heat are 26, 22, 17, 19, 2, 6 and 4%, with 4% above 350. By branch, counted from the lowest at each wavevector, the first 6 carry 7, 9, 3, 2, 3 and 1%, and the other 114 together 76%.", "These are the 8 modes with the largest shares of the heat on this mesh of 125 wavevectors, each with its number of equivalent wavevectors, its frequency, speed and lifetime, and their joint share: branch 2 at q = (1/5, 0, 1/5), ×8, 26 cm⁻¹, 2.2 km/s, 1.6 ps, 4.3%; branch 1 at q = (1/5, 0, 0), ×4, 19 cm⁻¹, 2.1 km/s, 2.5 ps, 4.2%; branch 2 at q = (1/5, 0, 0), ×4, 25 cm⁻¹, 2.8 km/s, 1.1 ps, 3.0%; branch 7 at q = (1/5, 0, 0), ×4, 41 cm⁻¹, 4.1 km/s, 0.29 ps, 1.8%; branch 1 at q = (1/5, 0, 1/5), ×8, 22 cm⁻¹, 1.4 km/s, 1.3 ps, 1.5%; branch 5 at q = (0, 0, 1/5), ×2, 28 cm⁻¹, 4.7 km/s, 0.56 ps, 1.4%; branch 17 at q = (2/5, 1/5, 2/5), ×16, 67 cm⁻¹, 1.9 km/s, 0.43 ps, 1.1%; branch 1 at q = (0, 0, 1/5), ×2, 16 cm⁻¹, 2.4 km/s, 1.8 ps, 1.1%. The modes nearest Γ also stand for the longer waves that the mesh misses, so their shares, and those of the lowest frequencies, depend on the mesh. The four-phonon rates are sampled at random, so the lifetime and share of a mode that is scattered mostly that way can be far off.", "It would be 21% higher without four-phonon scattering, the same with one isotope of each element, and the same by relaxation times, which treat every collision as resisting the flow. Tunnelling between modes gives 80% of it, or 0.44 W/(m K), which is left out of the shares of the heat above. In grains of 100 nm, whose walls scatter every phonon, it is 0.54 W/(m K), or 100% as much. That includes 0.44 W/(m K) of tunnelling, which was calculated again with the walls' scattering added to the modes' widths. Of the heat in those grains, tunnelling aside, half is carried below 104 cm⁻¹ and nine tenths below 284, and the lowest three branches carry 19%. With tunnelling, the conductivity within such a grain is 0.58 W/(m K) along a, 0.58 along b and 0.47 along c. Tunnelling isn't calculated again for the mean values without four-phonon scattering and with one isotope of each element, but is held at 0.44 W/(m K).", "By the fitted force constants, the lowest optical mode at Γ is 23 cm⁻¹, with 86% of its kinetic energy on Zn (48% on Zn2 and 23% on Zn1) and 14% on P; and the lowest mode of the waves that double the cell, at Z, is 28 cm⁻¹, moving the atoms mostly perpendicular to c, with 85% of its kinetic energy on Zn (38% on Zn2 and 29% on Zn1) and 15% on P. Under 40 cm⁻¹ the fit can be off by tens of cm⁻¹, and can hide a weak instability. A mode can be low because its atoms are heavy, so these shares needn't show which atom is held most loosely.", "At 600 K its phonons are strongly damped. Heat then also shifts their frequencies, which is left out, and can change the value by a third or more.", "A separate calculation of its harmonic spectrum, by frozen waves, found no imaginary mode at its own wavevectors.", "The remaining notes are on the crystal's structure and ground state.", "Only estimates put some other structures of this formula higher, so one may still be lower. They rest partly on a stored DFT result in ABINIT's r²SCAN, shifted by a fit to the scale of our DFT code's r²SCAN, and partly on a structure that a learned potential relaxed, and DFT didn't.", "At its size, the gap in r²SCAN is typically 20 to 40% too narrow, by our tests, and can be under half the real one."]}, "run_times": {"this_property": ["Drawing of randomly displaced supercells: 2 s on 4 vCPUs (AMD EPYC).", "Our DFT code, r²SCAN single point, 40 runs: from 19 s (200 atoms, 2 k-points) to 2.4 min (200 atoms, 2×2×2 k-mesh) on 16 vCPUs (AMD EPYC), summing to 24 min.", "Our DFT code, r²SCAN DFPT permittivity and Born charges with their ground state (40 atoms, 64 k-points, further k-points of its own for the field's response): 6.2 min on 16 vCPUs (Intel Xeon).", "phono3py and FourPhonon, phonon Boltzmann transport with three-phonon scattering and randomly sampled four-phonon processes, after a fit of force constants to given forces (40 atoms, 125 three-phonon q-points): 8.4 min on 16 vCPUs (AMD EPYC).", "Together these used 10 vCPU-hours."]}}